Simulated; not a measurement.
{"formula": "IrZn15", "space_group": "P-6m2", "property": "Mössbauer parameters", "of": {"nucleus": "193Ir"}, "method": {"name": "r²SCAN", "program": "dft", "known_error": "These runs use's own PAW data, which differ from the ground state's."}, "notes": ["Spin–orbit coupling is left out, which can move the gradients at and beside Ir. In our tests it moved some heavy elements' by next to nothing, and Bi's in Bi₂Se₃ by over half."], "structure": {"cell": {"a": 5.46, "c": 8.62}, "sites": [["Ir", "1a", 0, 0, 0], ["Zn", "1b", 0, 0, 0.5], ["Zn", "2h", "1/3", "2/3", 0.2584], ["Zn", "3j", 0.4966, 0.5034, 0], ["Zn", "3k", 0.5014, 0.4986, 0.5], ["Zn", "6n", 0.8339, 0.1661, 0.2476]], "relaxed_in": "r²SCAN", "starting_structure": "a calculated one from the Alexandria database"}, "values": {"sites": {"Ir": {"isomer_shift_mm_per_s": -1.06, "quadrupole_splitting_mm_per_s": -0.42, "Vzz_1e21_V_per_m2": -2.74, "asymmetry": 0, "Vzz_axis": "along c"}}}, "ground_state": {"method": "r²SCAN", "program": "dft", "energy_above_hull_meV_per_atom": 28, "magnetic_order": "none"}, "notes_on_the_results": {"notes": ["The parameters are for atoms at rest. Velocities are for the γ ray of 73 keV. The splitting has the sign of eQVzz, for the ground level's tabulated quadrupole moment Q of +751 mb (Stone, IAEA, INDC(NDS)-0833, 2021).", "At Ir, a coarser mesh of k-points changes the quadrupole splitting by 0.03 mm/s.", "By Löwdin's projections in the DFT code, Ir's d orbitals hold 8.65 electrons, and dxy + dx²−y² − (dxz + dyz)/2 − dz² is −0.01, with z along the axis of Vzz. These counts move charge from anions to cations, so they compare only between sites with like neighbours, and to about 0.03 electron. A positive imbalance makes Vzz more positive, but uneven p orbitals, which aren't counted, often outweigh it.", "The isomer shift is against Ir metal, from the density at the nucleus by a straight line that is fitted to the measured shifts of 7 sites. So few sites make the known error itself unsure, and five of them are complex ions, which we calculated in salts of our own choice."]}, "run_times": {"this_property": ["r²SCAN single point with electric field gradients (16 atoms, 1,152 k-points): 1.7 min on 4 vCPUs (Intel Xeon).", "r²SCAN single point with electric field gradients on a coarser k-mesh as a check (16 atoms, 486 k-points): 31 s on 4 vCPUs (Intel Xeon).", "r²SCAN single point (16 atoms, 1,152 k-points): 29 s on 16 vCPUs (AMD EPYC).", "Together these used 17 vCPU-minutes."]}}